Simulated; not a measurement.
{"formula": "Nb5GaSb2", "space_group": "I4/mcm", "property": "surface energy and work function", "of": {"face": "(1 0 0)", "termination": "Nb, with Sb at 0.54 Å beneath it as cut"}, "method": {"name": "r²SCAN on a slab", "program": "dft", "known_error": "In our r²SCAN tests, work functions were 0.2 eV too low on average and up to 0.7 (37 faces of 16 crystals), and five elements' mean surface energies within 21% of measurement; compounds' are untested."}, "notes": ["The surface stress is rough: in our test on one face of a metal, it went from 0.8 to 1.9 N/m with the mesh and the thickness.", "The cut breaks 29.0 Nb–Sb (2.80 to 3.04 Å) and 21.7 Nb–Nb (3.11 to 3.33 Å) bonds per nm², for the two new faces together.", "The slab is bare and stoichiometric. A learned potential (PET-OMat) chose its cut and starting positions, from which r²SCAN relaxed it. A reconstruction may have been missed, and no other thickness was tried.", "The values leave out spin–orbit coupling."], "structure": {"cell": {"a": 10.588, "c": 5.213}, "sites": [["Nb", "4b", 0, 0.5, 0.25], ["Nb", "16k", 0.0722, 0.2199, 0], ["Ga", "4a", 0, 0, 0.25], ["Sb", "8h", 0.1685, 0.6685, 0]], "relaxed_in": "r²SCAN", "starting_structure": "a calculated one from the Materials Cloud three-dimensional crystals database, as copied in the data set Massive Atomic Diversity", "slab": {"atoms": 32, "thickness_A": 10.6, "surface_cell": {"a": 5.21, "b": 10.59, "gamma": 90.0}}}, "values": {"surface_energy_J_per_m2": 1.76, "work_function_eV": 4.18, "tensile_surface_stress_averaged_over_directions_N_per_m": 2.2, "outer_atoms_move_out_from_slab_middle_A": {"Nb": -0.43}}, "ground_state": {"method": "r²SCAN", "program": "dft", "energy_above_hull_meV_per_atom": 9, "magnetic_order": "none"}, "run_times": {"this_property": ["The learned potential PET-OMat, first guess at the structure, which DFT may not use (16 atoms): 9 s on 4 vCPUs (AMD EPYC).", "The learned potential PET-OMat, screening and relaxations of candidate slabs, 3 runs (at most 112 atoms): from 60 s (1 face) to 3.3 min (12 faces) on 16 vCPUs (AMD EPYC), summing to 5.7 min.", "r²SCAN relaxation in a fixed cell, 4 runs (cell with vacuum): from 35 s (32 atoms, 28 k-points, 6 steps) to 69 s (48 atoms, 25 k-points, 7 steps) on 16 vCPUs (AMD EPYC), summing to 3.3 min.", "r²SCAN single point, 7 runs: from 38 s (16 atoms, 686 k-points) to 86 s (16 atoms, 858 k-points) on 16 vCPUs (AMD EPYC), summing to 6.9 min.", "Together these used 4.2 vCPU-hours.", "These runs were for 4 cuts of its faces together."]}}